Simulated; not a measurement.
{"formula": "Y2MgRh4Ge3", "space_group": "P-4m2", "property": "relaxed structure and formation energy", "method": {"name": "r²SCAN", "program": "dft", "known_error": "On alloys and other crystals with few anions or none in our tests, it missed measured formation enthalpies by 0.05 eV per atom and volumes by 1.5% on average. Its competing phases and elements may have used any of our builds. Put on one zero, their energies agreed within 0.13 meV per atom in nine of ten, but about one magnetic run in fifty ended in another state."}, "notes": ["A learned potential took the relaxation's first steps, and DFT finished it. No distortion of lower symmetry was looked for, except any that an order of spins or orbitals brings, so the crystal may be unstable against one.", "The hull is built from a list of measured and predicted phases of these elements, in the same method. Most of those were relaxed by a learned potential and then loosely by DFT, which in a few left the potential's cell as it was.", "In our tests the cohesive energies of 22 transition metals missed by 0.4 eV per atom on average, and a compound carries its elements' errors in proportion.", "The states at the Fermi level are averaged over about 0.1 eV.", "A label such as Rh1 counts that element's sites, in the structure's order.", "The formation energy is relative to hcp Y (ferromagnetic in r²SCAN, unlike the real metal; the moments lower that metal by about 40 meV per Y atom), hcp Mg, fcc Rh and diamond Ge.", "Our list of phases has no other structure of this formula, so none was compared."], "values": {"formation_energy_eV_per_atom": -0.878, "energy_above_hull_meV_per_atom": 39, "cohesive_energy_eV_per_atom": 5.21, "band_gap_eV": 0.0, "states_at_fermi_level_per_eV_per_atom": 0.56, "unenhanced_sommerfeld_coefficient_mJ_per_K2_per_mol_of_atoms": 1.33, "density_g_per_cm3": 7.77, "volume_Å3_per_atom": 17.77, "magnetic_order": "none", "dimensions_of_bonding": 3, "is_polar": false, "nearest_neighbours_Å": {"Rh–Ge": 2.42, "Mg–Rh": 2.56, "Y–Rh": 3.12}, "neighbours": {"Y": "8 Rh (4 at 3.12 and 4 at 3.30 Å), 6 Ge (4 at 3.14 and 2 at 3.42 Å) and 2 Mg at 3.42 Å [1 more Ge at 3.95 Å]", "Mg": "4 Rh at 2.56 Å, 4 Ge at 2.89 Å and 4 Y at 3.42 Å [distorted cuboctahedron]", "Rh1 and Rh2": "4 Ge at 2.45 Å, 4 Rh at 2.89 Å and 4 Y at 3.30 Å", "Rh3": "3 Ge (1 at 2.42 and 2 at 2.56 Å), 2 Mg at 2.56 Å and 4 Y at 3.12 Å", "Ge1": "4 Rh at 2.56 Å, 4 Mg at 2.89 Å and 4 Y at 3.42 Å [distorted cuboctahedron]", "Ge2": "5 Rh (1 at 2.42 and 4 at 2.45 Å) and 4 Y at 3.14 Å"}, "shortest_distances_of_other_pairs_Å": {"Ge–Ge": 3.96}, "lowest_mixture_of_other_formulas": [{"formula": "Mg2Rh3Ge", "space_group": "P-3m1", "share_of_atoms": 0.257, "formation_energy_eV_per_atom": -0.659, "structure_is_from": "OQMD"}, {"formula": "YRhGe", "space_group": "Pnma", "share_of_atoms": 0.257, "formation_energy_eV_per_atom": -1.051, "structure_is_from": "the Materials Project"}, {"formula": "Y4Rh7Ge6", "space_group": "Im-3m", "share_of_atoms": 0.243, "formation_energy_eV_per_atom": -1.001, "structure_is_by_analogy": true}, {"formula": "Y4MgRh6Ge6", "space_group": "Im-3m", "share_of_atoms": 0.243, "formation_energy_eV_per_atom": -0.961, "structure_is_from": "our own calculations"}], "energy_above_that_mixture_meV_per_atom": 39}, "structure": {"cell": {"a": 4.082, "c": 10.659}, "sites": [["Y", "2g", 0, 0.5, 0.2571], ["Mg", "1a", 0, 0, 0], ["Rh", "1c", 0.5, 0.5, 0.5], ["Rh", "1d", 0, 0, 0.5], ["Rh", "2g", 0, 0.5, 0.8546], ["Ge", "1b", 0.5, 0.5, 0], ["Ge", "2g", 0, 0.5, 0.6273]], "relaxed_in": "r²SCAN", "before_relaxation": {"source": "a calculated one from the Alexandria database", "space_group": "P-4m2", "cell": {"a": 4.105, "c": 10.776}, "sites": [["Y", "2g", 0, 0.5, 0.2592], ["Mg", "1a", 0, 0, 0], ["Rh", "1c", 0.5, 0.5, 0.5], ["Rh", "1d", 0, 0, 0.5], ["Rh", "2g", 0, 0.5, 0.8545], ["Ge", "1b", 0.5, 0.5, 0], ["Ge", "2g", 0, 0.5, 0.6282]]}}, "notes_on_the_results": {"notes": ["No lower state came from starting with parallel or opposed spins."]}, "run_times": {"relaxation_and_ground_state": ["The learned potential PET-MAD, first guess at the structure, which DFT may not use (10 atoms): 15 s on 4 vCPUs (AMD EPYC).", "r²SCAN single point, 9 runs (10 atoms): from 11 s (216 k-points, light settings) to 29 s (196 k-points, spin-polarised, light settings) on 4 vCPUs (AMD EPYC), summing to 3.1 min.", "r²SCAN single point, 3 runs (20 atoms, spin-polarised, light settings): from 17 s (98 k-points) to 28 s (108 k-points) on 16 vCPUs (AMD EPYC), summing to 65 s.", "r²SCAN relaxation (10 atoms, 256 k-points, 5 steps): 12 s on 16 vCPUs (AMD EPYC).", "r²SCAN single point with band energies (10 atoms, 256 k-points, bands at 126 k-points): 13 s on 16 vCPUs (AMD EPYC).", "Together these used 37 vCPU-minutes."]}}